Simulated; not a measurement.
{"fragment": "CCHCHCHO", "formula": "C4H3O", "face": "Pt(111)", "about": "Part of a network of reactions for the thermal atomic layer deposition of Pt on itself. The slab was cut from the crystal at rev-vdW-DF2's lattice (a = 3.954 Å), and is 6.8 Å thick, with its lowest 50% of atoms held. In rev-vdW-DF2's tests of this slab with Cl, CO and an adatom, a finer k-mesh than the energies' moved an energy of adsorption by up to 0.02 eV (1.5%), a wider cell (where the site was the same) by 0.03 eV (1.7%), and more held layers by 0.04 eV (2.7%), where the percentages are of those energies' mean size.", "method": "Plane-wave PAW DFT. rev-vdW-DF2 made the structures and vibrations, from starts that learned potentials proposed, and r²SCAN+rVV10, optB88-vdW and RPBE are single points on those structures. optB88-vdW is close kin to rev-vdW-DF2, so their agreement shows little, and RPBE has no dispersion, so it binds large fragments too weakly. A star marks what is adsorbed. Each fragment is alone in its cell on a clean face, where a film that grows is crowded and rough. Energies are electronic, with no zero-point energy unless they say so. The slab is Pt76, with its lowest 38 atoms held, in a cell of 1.29 nm² by 25 Å, with a dipole correction. Its k-mesh is 2×2 shifted for structures and 3×3 shifted for energies, which are extrapolated from a Gaussian smearing of 0.2 eV. Each energy had a search for lower electronic states. rev-vdW-DF2's also tested for a magnet, and the other methods have spin only where it found one. Free molecules and solids were relaxed in rev-vdW-DF2 too, in cells and meshes of their own, and each method has one cutoff for them and the slab. Atoms count as bonded within 1.22 times the sum of their covalent radii plus 0.1 Å, and hollows of different stacking aren't told apart. Wavenumbers are with the slab held still, so by the reduced mass the stretch of a bond to one of its atoms is too low, by up to about half where that atom is much the lighter.", "search": "The learned potential PET-MAD relaxed 112 starts, which were made by docking it at random sites. It then tried 96 changes to the lowest. Another learned potential relaxed 144 more starts. DFT relaxed 5 of the proposed structures.", "known_errors": ["Against 9 binding energies of H, O and small molecules on Ru, Rh and Ir, derived from measurements, the mean absolute error was 0.33 eV (29% of the mean size) in rev-vdW-DF2, 0.49 (43%) in r²SCAN+rVV10, 0.33 (29%) in optB88-vdW and 0.29 (25%) in RPBE. In rev-vdW-DF2, all of them were too strong. RPBE's error is mostly that of NH₃ and two alkanes, which it binds too weakly or not at all. In rev-vdW-DF2, 7 differences between them of over 0.2 eV (0.61 on average) were 25% off, and 100% had the right sign. So rev-vdW-DF2 missed our pass mark (0.2 eV and 25%, with differences under 50% off and 85% right in sign). Trends between faces are barely tested. No measured case had a halogen, a precursor or a large ligand, or was on Mo or a compound.", "A random 75 early fragments were searched again, about three times as hard and from another seed. In rev-vdW-DF2 that found a state over 0.1 eV lower (3% of a mean formation energy) in 6 of them, by at most 0.8 eV. The larger ones among them had had about 50 to 65 starts on PET-MAD, where later ones have 112."], "first_starts_that_became_something_else_on_PET-MAD": {"cyclo[CCHCHCHO]*": 3, "CCHCHCO* + H*": 2, "cyclo[CCH(O)CHCH]*": 1}, "formation_energy_eV": {"reaction": "4 CH4(g) + H2O(g) → CCHCHCHO* + 7.5 H2(g)", "rev-vdW-DF2": 4.71, "r²SCAN+rVV10": 4.94, "optB88-vdW": 4.77, "RPBE": 6.54, "range": "1.83 eV, 35% of their mean size (0.23 eV without RPBE)", "signs": "agree"}, "in_rev-vdW-DF2": {"bonded": "C to 3 Pt; C to 1 Pt (×2); O to 1 Pt", "bonds_to_the_slab_Å": {"C1–Pt(s)": [1.97, 1.98, 2.13], "C2–Pt(s)": [2.15], "C4–Pt(s)": [2.18], "O8–Pt(s)": [2.17]}, "own_bonds_Å": {"C1–C2": 1.43, "C2–H3": 1.1, "C2–C4": 1.5, "C4–H5": 1.1, "C4–C6": 1.45, "C6–H7": 1.11, "C6–O8": 1.28}, "bader_charge_e": -0.35, "bader_charges_e": {"C1": -0.24, "C2": -0.03, "H3": 0.09, "C4": -0.06, "H5": 0.07, "C6": 0.79, "H7": 0.07, "O8": -1.04}, "work_function_eV": {"clean": 5.95, "with_it": 5.37}, "d_band_centre_of_the_bonded_atoms_when_clean_eV": -2.18, "largest_move_of_a_slab_atom_Å": 0.2, "wavenumbers_cm-1": "114 134 184 246 326 374 392 445 517 620 705 795 857 911 933 1068 1141 1281 1298 1331 1414 2915 3013 3024", "poses_and_their_eV_above_it_on_the_structures_mesh": [["C to 3 Pt; C to 1 Pt (×2); O to 1 Pt", 0.0], ["C to 3 Pt; C to 1 Pt (×3); O to 2 Pt", 0.11], ["C to 3 Pt; O to 1 Pt", 0.18], ["C to 3 Pt; C to 1 Pt (×2); O to 1 Pt", 0.19], ["C to 3 Pt; O to 1 Pt", 0.25]], "structure_Å": "C1 0.00 0.00 1.12; C2 -0.94 0.68 1.96; H3 -0.62 1.43 2.69; C4 -2.28 0.04 2.14; H5 -2.28 -0.95 2.62; C6 -3.43 0.86 2.43; H7 -4.28 0.37 2.95; O8 -3.52 2.11 2.20; Pt(s) -0.53 -1.56 0.03; Pt(s) -0.97 1.52 -0.02; Pt(s) 1.73 0.25 0.19; Pt(s) -3.11 -0.33 0.15; Pt(s) -3.52 2.55 0.07"}, "run_times": ["a search for a fragment's poses with the learned potential PET-MAD (84 atoms): 684 s on 16 vCPUs (Intel Xeon).", "relaxations with a learned potential, and not DFT (84 atoms): 22 s on one shared H100.", "rev-vdW-DF2 relaxation of a slab, 6 runs (76 to 84 atoms): 85 to 712 s each on 16 vCPUs (AMD EPYC, Intel Xeon).", "rev-vdW-DF2 single point on a slab, with a search for lower electronic states, 3 runs (76 to 84 atoms): 26 to 598 s each on 16 vCPUs (AMD EPYC, Intel Xeon).", "r²SCAN+rVV10 single point on a slab, with a search for lower electronic states, 2 runs (76 to 84 atoms): 201 to 1,012 s each on 16 vCPUs (AMD EPYC, Intel Xeon).", "optB88-vdW single point on a slab, with a search for lower electronic states, 2 runs (76 to 84 atoms): 101 to 106 s each on 16 vCPUs (AMD EPYC, Intel Xeon).", "RPBE single point on a slab, with a search for lower electronic states, 2 runs (76 to 84 atoms): 88 to 89 s each on 16 vCPUs (AMD EPYC, Intel Xeon).", "rev-vdW-DF2 force constants of an adsorbate by finite differences in the DFT code, 2 runs (84 atoms): 540 to 1,072 s each on 16 vCPUs (AMD EPYC, Intel Xeon)."]}